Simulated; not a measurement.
{"formula": "Na2SrMnCl6", "space_group": "R3", "property": "relaxed structure and formation energy", "method": {"name": "r²SCAN+U+rVV10 (U = 1.7 eV on Mn)", "program": "dft", "known_error": "On oxides and halides with a U in our tests, it missed measured formation enthalpies by 0.03 eV per atom and volumes by 2% on average. Its competing phases and elements may have used any of our builds. Put on one zero, their energies agreed within 0.13 meV per atom in nine of ten, but about one magnetic run in fifty ended in another state."}, "notes": ["A learned potential took the relaxation's first steps, and DFT finished it. No distortion of lower symmetry was looked for, except any that an order of spins or orbitals brings, so the crystal may be unstable against one.", "The hull is built from a list of measured and predicted phases of these elements, in the same method. Most of those were relaxed by a learned potential and then loosely by DFT, which in a few left the potential's cell as it was.", "The energies of the metals with a U, and of O₂, F₂ and Cl₂, each have a shift that is fitted to measured formation enthalpies.", "A label such as Na1 counts that element's sites, in the structure's order.", "The formation energy is relative to bcc Na, fcc Sr (ferromagnetic in r²SCAN+rVV10, unlike the real metal; the moments lower that metal by about 8 meV per Sr atom), Mn's fitted energy and Cl₂'s fitted energy.", "Our list of phases has no other structure of this formula, so none was compared.", "In our tests on five chlorides and bromides, the gap in r²SCAN with a U was up to 1.5 eV too narrow.", "r²SCAN+U+rVV10 can choose the wrong magnetic order, or give one to a crystal that really has none."], "caution": "Some of these results are doubtful; see the notes after them.", "values": {"formation_energy_eV_per_atom": -2.14, "energy_above_hull_meV_per_atom": 46, "band_gap_eV": 4.95, "gap_is_direct": false, "least_direct_gap_eV": 5.06, "density_g_per_cm3": 2.63, "volume_Å3_per_atom": 25.33, "magnetic_order": "ferromagnetic", "kind_of_order_is_decided_in_this_method": false, "net_moment_μB_per_formula_unit": 5.0, "dimensions_of_bonding": 3, "is_polar": true, "nearest_neighbours_Å": {"Mn–Cl": 2.54, "Na–Cl": 2.69, "Sr–Cl": 2.83}, "neighbours": {"Na1": "6 Cl (3 at 2.69 and 3 at 2.86 Å) [NaCl₆ octahedron, angles 79 to 103°]", "Na2": "6 Cl (3 at 2.75 and 3 at 2.85 Å) [NaCl₆ octahedron, angles 74 to 103°]", "Sr": "6 Cl (3 at 2.83 and 3 at 2.93 Å) [SrCl₆ octahedron, angles 83 to 100°]", "Mn": "6 Cl (3 at 2.54 and 3 at 2.59 Å) [MnCl₆ octahedron, angles 84 to 96°]", "Cl1": "1 Mn at 2.54 Å, 2 Na at 2.75 and 2.86 Å and 1 Sr at 2.93 Å", "Cl2": "1 Mn at 2.59 Å, 2 Na at 2.69 and 2.85 Å and 1 Sr at 2.83 Å"}, "shortest_distances_of_other_pairs_Å": {"Na–Sr": 3.68, "Na–Mn": 3.69}, "lowest_mixture_of_other_formulas": [{"formula": "Na6MnCl8", "space_group": "Fm-3m", "share_of_atoms": 0.5, "formation_energy_eV_per_atom": -2.003, "structure_is_from": "the Materials Project"}, {"formula": "SrCl2", "space_group": "Pnma", "share_of_atoms": 0.3, "formation_energy_eV_per_atom": -2.857, "structure_is_by_analogy": true}, {"formula": "MnCl2", "space_group": "R-3m", "share_of_atoms": 0.2, "formation_energy_eV_per_atom": -1.635, "structure_is_from": "the Materials Project"}], "energy_above_that_mixture_meV_per_atom": 46}, "structure": {"cell": {"a": 6.886, "c": 18.507}, "sites": [["Na", "3a", 0, 0, 0], ["Na", "3a", 0, 0, 0.4933], ["Sr", "3a", 0, 0, 0.1989], ["Mn", "3a", 0, 0, 0.6928], ["Cl", "9b", 0.0047, 0.3638, 0.4298], ["Cl", "9b", 0.0401, 0.6588, 0.2704]], "relaxed_in": "r²SCAN+U+rVV10 (U = 1.7 eV on Mn)", "before_relaxation": {"source": "a calculated one from the Alexandria database", "space_group": "R3", "cell": {"a": 7.006, "c": 18.76}, "sites": [["Na", "3a", 0, 0, 0], ["Na", "3a", 0, 0, 0.4955], ["Sr", "3a", 0, 0, 0.2016], ["Mn", "3a", 0, 0, 0.6968], ["Cl", "9b", 0.0076, 0.372, 0.4335], ["Cl", "9b", 0.0484, 0.6695, 0.2755]]}}, "notes_on_the_results": {"notes": ["Another state ties with parallel spins, which are shown by convention.", "The lowest orders that were compared lie within 1 meV per magnetic atom of each other, so in this method the crystal would order only below about 10 K, if at all, unless other pairs of spins couple more strongly.", "Through its 6 Cl, Na1 shares a face with 1 Sr, edges with 3 Mn, and corners with 6 Na (Na–Cl–Na 124 to 134°) and 3 Sr. Through its 6 Cl, Na2 shares a face with 1 Mn, edges with 3 Sr, and corners with 6 Na (Na–Cl–Na 124 to 134°) and 3 Mn. Through its 6 Cl, Sr shares a face with 1 Na, edges with 3 Na, and corners with 3 Na and 6 Mn. Through its 6 Cl, Mn shares a face with 1 Na, edges with 3 Na, and corners with 3 Na and 6 Sr.", "The SrCl₂ in the mixture lies 9 meV per atom below a measured form, which is in space group Fm-3m (COD 1541509).", "The magnetic order is undecided, since the lowest states are too close to rank with confidence.", "The gap depends on the order: in r²SCAN+U+rVV10 and on the same k-points, another state, with opposed spins and no net moment, has a gap that is 0.12 eV wider.", "Occupations of the d shells' natural orbitals, out of 1 for each spin, with U = 1.7 eV on Mn: Mn, majority 1.00 × 3, 0.99 × 2 and minority 0.09 × 2, 0.02 × 3.", "The band gap is indirect, from the zone-boundary point k = (0.5, 0, 0.5) to Γ. Both edges of the gap belong to the majority spin. The least direct gap within one spin lies at Γ. Here k is in the reciprocal axes of the conventional cell."]}, "run_times": {"relaxation_and_ground_state": ["The learned potential PET-OMat, first guess at the structure, which DFT may not use (10 atoms): 5 s on 4 vCPUs (Intel Xeon).", "r²SCAN+U+rVV10 single point, 3 runs (10 atoms, spin-polarised): from 15 s (50 k-points) to 20 s (4×4×4 k-mesh, light settings) on 4 vCPUs (Intel Xeon), summing to 51 s.", "r²SCAN+U+rVV10 single point, 5 runs (spin-polarised): from 7 s (20 atoms, 25 k-points, light settings) to 21 s (20 atoms, 98 k-points) on 16 vCPUs (Intel Xeon), summing to 68 s.", "r²SCAN+U+rVV10 relaxation (10 atoms, 50 k-points, spin-polarised, 5 steps): 10 s on 16 vCPUs (Intel Xeon).", "r²SCAN+U+rVV10 single point with band energies, 2 runs (10 atoms, 196 k-points, spin-polarised): 14 s (bands at 42 k-points) and 16 s (bands at 17 k-points) on 16 vCPUs (Intel Xeon).", "Together these used 33 vCPU-minutes."]}}